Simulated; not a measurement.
{"formula": "CaFeSi2O6", "space_group": "C2/c", "property": "the elastic constants, and the bulk, shear and Young's moduli, in a hybrid", "method": {"name": "small strains in a hybrid, starting from the crystal as relaxed in PBE0", "program": "dft", "run_in": "PBE0", "as_run": ["The DFT code strained the relaxed crystal in PBE0. Its stresses aren't corrected for its coarse k-mesh, since r²SCAN may not hold this insulator's state."], "by_quantity": ["bulk modulus: PBE0, Hill's mean"], "in_general": "The crystal is strained slightly along each independent direction, in the hybrid that relaxed it and its own magnetic order. Each cell's atoms are relaxed on a coarse k-mesh, and r²SCAN's change of stress on a fine one corrects for that, except in a magnetic or correlated insulator, or where a strain nearly closes r²SCAN's gap. The moduli are Hill's means at 0 K. The DFT code relaxes the crystal and each strained cell's atoms, and gives the stresses. Our own scripts combine them and fit the constants."}, "notes": ["The DFT code strained the relaxed crystal in PBE0. Its stresses aren't corrected for its coarse k-mesh, since r²SCAN may not hold this insulator's state."], "values": {"bulk_modulus_in_GPa": 108, "shear_modulus_in_GPa": 48, "Young's_modulus_in_GPa": 126}, "structure": {"cell": {"a": 9.867, "b": 9.053, "c": 5.267, "beta": 105.1}, "sites": [["Ca", "4e", 0, 0.2022, 0.25], ["Fe", "4e", 0, 0.5921, 0.25], ["Si", "8f", 0.2119, 0.0921, 0.7649], ["O", "8f", 0.1198, 0.4092, 0.1538], ["O", "8f", 0.1356, 0.2453, 0.6769], ["O", "8f", 0.1506, 0.0174, 0.0018]], "relaxed_in": "PBE0", "starting_structure": "a measured one from the Crystallography Open Database"}, "notes_on_the_results": {"notes": ["Elastic constants in GPa (atoms relaxed under strains of about 1%, x along a and y in the plane of a and b): C₁₁ = 199, C₁₂ = 79.9, C₁₃ = 62.3, C₂₂ = 169, C₂₃ = 63.7, C₃₃ = 258, C₄₄ = 66.8, C₅₅ = 40.7, C₆₆ = 22.6, C₁₅ = 22.5, C₂₅ = 17.2, C₃₅ = 29.4, C₄₆ = −3.9.", "A polycrystal, by Hill's mean: bulk modulus 108 GPa, shear modulus 48.1 GPa, Young's modulus 126 GPa, Poisson's ratio 0.31."]}, "run_times": {"this_calculation": ["PBE0 relaxation in a fixed cell for the elastic constants, 9 runs (40 atoms, 20 k-points, spin-polarised): from 1.9 min (3 steps) to 7.4 min (6 steps) on 16 vCPUs, summing to 38 min."]}}